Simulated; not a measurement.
{"formula": "Ni4Pd4Cu5", "space_group": "I4/m", "property": "relaxed structure and formation energy", "method": {"name": "r²SCAN", "program": "dft", "known_error": "On magnetic metals in our tests, it missed measured formation enthalpies by 0.08 eV per atom and volumes by 2% on average. Its competing phases and elements may have used any of our builds. Put on one zero, their energies agreed within 0.13 meV per atom in nine of ten, but about one magnetic run in fifty ended in another state."}, "notes": ["A learned potential took the relaxation's first steps, and DFT finished it. No distortion of lower symmetry was looked for, except any that an order of spins or orbitals brings, so the crystal may be unstable against one.", "The hull is built from a list of measured and predicted phases of these elements, in the same method. Most of those were relaxed by a learned potential and then loosely by DFT, which in a few left the potential's cell as it was.", "In our tests the cohesive energies of 22 transition metals missed by 0.4 eV per atom on average, and a compound carries its elements' errors in proportion.", "The states at the Fermi level are averaged over about 0.1 eV.", "A label such as Cu1 counts that element's sites, in the structure's order.", "The formation energy is relative to ferromagnetic fcc Ni, fcc Pd (ferromagnetic in r²SCAN, unlike the real metal; the moments lower that metal by about 10 meV per Pd atom) and fcc Cu.", "Our list of phases has no other structure of this formula, so none was compared.", "r²SCAN can give a metal moments that are too large, or that the real one lacks, and can choose the wrong order."], "values": {"formation_energy_eV_per_atom": -0.019, "energy_above_hull_meV_per_atom": 65, "cohesive_energy_eV_per_atom": 4.21, "band_gap_eV": 0.0, "states_at_fermi_level_per_eV_per_atom": 0.7, "unenhanced_sommerfeld_coefficient_mJ_per_K2_per_mol_of_atoms": 1.66, "density_g_per_cm3": 10.12, "volume_Å3_per_atom": 12.35, "magnetic_order": "ferromagnetic", "kind_of_order_is_decided_in_this_method": true, "net_moment_μB_per_formula_unit": 3.62, "dimensions_of_bonding": 3, "is_polar": false, "nearest_neighbours_Å": {"Ni–Ni": 2.42, "Ni–Cu": 2.56, "Pd–Cu": 2.56}, "neighbours": {"Ni": "5 Ni (1 at 2.42 and 4 at 2.51 Å), 3 Cu (1 at 2.56 and 2 at 2.67 Å) and 4 Pd (1 at 2.58, 2 at 2.59 and 1 at 2.74 Å) [cuboctahedron]", "Pd": "6 Cu at 2.56 to 2.61 Å, 4 Ni (1 at 2.58, 2 at 2.59 and 1 at 2.74 Å) and 2 Pd at 2.69 Å [cuboctahedron]", "Cu1": "4 Pd at 2.57 Å and 8 Cu at 2.59 Å [cuboctahedron]", "Cu2": "3 Ni (1 at 2.56 and 2 at 2.67 Å), 5 Pd (2 at 2.56, 2 at 2.60 and 1 at 2.61 Å) and 4 Cu (2 at 2.58 and 2 at 2.59 Å) [cuboctahedron]"}, "lowest_mixture_of_other_formulas": [{"formula": "Pd3Cu4", "space_group": "R-3", "share_of_atoms": 0.538, "formation_energy_eV_per_atom": -0.121, "structure_is_from": "Alexandria"}, {"formula": "Ni", "share_of_atoms": 0.308}, {"formula": "PdCu", "space_group": "Pm-3m", "share_of_atoms": 0.154, "formation_energy_eV_per_atom": -0.124, "structure_is_from": "the Materials Project"}], "energy_above_that_mixture_meV_per_atom": 65}, "structure": {"cell": {"a": 9.345, "c": 3.676}, "sites": [["Ni", "8h", 0.0761, 0.3949, 0], ["Pd", "8h", 0.1464, 0.7677, 0], ["Cu", "2a", 0, 0, 0], ["Cu", "8h", 0.3086, 0.5403, 0]], "relaxed_in": "r²SCAN", "before_relaxation": {"source": "a calculated one from the Alexandria database", "space_group": "I4/m", "cell": {"a": 9.437, "c": 3.733}, "sites": [["Ni", "8h", 0.0755, 0.3943, 0], ["Pd", "8h", 0.1471, 0.7684, 0], ["Cu", "2a", 0, 0, 0], ["Cu", "8h", 0.3076, 0.5397, 0]]}}, "run_times": {"relaxation_and_ground_state": ["The learned potential PET-OMat, first guess at the structure, which DFT may not use (13 atoms): 8 s on 4 vCPUs (AMD EPYC).", "r²SCAN single point, 3 runs (13 atoms): from 17 s (192 k-points, light settings) to 28 s (192 k-points, spin-polarised, light settings) on 4 vCPUs (Intel Xeon), summing to 71 s.", "r²SCAN single point, 13 runs (spin-polarised): from 21 s (13 atoms, 192 k-points, light settings) to 3.2 min (52 atoms, 48 k-points, light settings) on 16 vCPUs, summing to 12 min.", "r²SCAN relaxation, 3 runs (spin-polarised): from 24 s (13 atoms, 320 k-points, 5 steps) to 1.8 min (26 atoms, 324 k-points, 4 steps) on 16 vCPUs (AMD EPYC), summing to 3.0 min.", "r²SCAN single point with band energies (13 atoms, 648 k-points, bands at 195 k-points, spin-polarised): 53 s on 16 vCPUs (Intel Xeon).", "Together these used 4.2 vCPU-hours."]}}